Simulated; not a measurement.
{"formula": "Cs2AgPbF6", "space_group": "Fm-3m", "property": "orbital make-up of the electronic states", "method": {"name": "r²SCAN, with Löwdin's projections of the states", "program": "our DFT code", "known_error": "In our tests on 61 crystals, our DFT code and VASP agreed within 0.05 eV on a centre and 1 point on a share nine times in ten, but another choice of orbitals often changes a share by 10 to 60% of itself, and typically moves a centre by 0.1 eV, or by 0.3 for an early metal's d and 0.7 for a metal's p."}, "notes": ["Our DFT code projects the states on free atoms' orbitals, made orthogonal by Löwdin's method, and our own script averages over energy, so counts and shares are approximate.", "A shell's centre is the mean energy of the middle 80% of its filled states, over all its element's atoms, and its marks are the means around their 10% and 90% points. Its count includes its share of the bonds, so a formally empty shell has one too.", "What a shell has below the lowest energy that is counted, as in the 2s bands of N, O and F, is left out, so its count can be short.", "Energies are from the Fermi level, and states are counted down to −12 eV, or −17 for Cs 5p and Pb 6s. A shell may have gaps between its marks, so its centre is a mean and needn't be a level. Weight in a distant band can pull a mark far out, and the centre too.", "Densities of states are of both spins, and are converged to about 5%, except beside narrow peaks and in dips. Those at the Fermi level are averaged over about 0.1 eV, so beside a steep edge they take in its tail.", "The empty d shell of Cs isn't projected on, though those of Ca, Sr and Ba are. So the other atoms' figures take in part of that weight, and can read up to about a fifth higher than they would beside one of those three.", "The rest of the states lies in shells that aren't named, such as most elements' outer s, or in no orbital, as between the atoms. Most metals' empty p shells aren't projected on, so their neighbours' counts and shares take in part of that weight.", "These states are calculated without spin–orbit coupling, which would split Cs 5p and Pb 6p."], "caution": "The crystal's structure or ground state is in some doubt; see the notes after the results.", "values": {"filled_shells": {"Cs 5p": {"electrons_per_atom": 5.9, "centre_eV": -7.31, "lower_mark_eV": -7.5, "upper_mark_eV": -6.4}, "Ag 4d": {"electrons_per_atom": 9.6, "centre_eV": -2.08, "lower_mark_eV": -4.5, "upper_mark_eV": -0.8}, "Pb 6s": {"electrons_per_atom": 1.6, "centre_eV": -5.93, "lower_mark_eV": -8.2, "upper_mark_eV": -0.8}, "Pb 6p": {"electrons_per_atom": 0.7, "centre_eV": -5.11, "lower_mark_eV": -7.1, "upper_mark_eV": -2.4}, "F 2p": {"electrons_per_atom": 5.7, "centre_eV": -3.87, "lower_mark_eV": -5.5, "upper_mark_eV": -2.8}}, "states_at_the_fermi_level_per_eV_per_atom": 0.16, "mean_states_per_eV_per_atom_in_ranges_from_the_fermi_level": {"−1.5 to 0 eV": 0.24, "−0.3 to 0 eV": 0.14, "0 to 0.3 eV": 0.18, "0 to 1.5 eV": 0.067}, "shares_at_the_fermi_level_percent": {"F 2p": 44, "Ag 4d": 29, "Pb 6s": 22, "Pb 6p": 1, "the rest": 4}, "states_at_the_fermi_level_per_eV_per_atom_of_its_element": {"Ag 4d": 0.46, "Pb 6s": 0.34, "Pb 6p": 0.013, "F 2p": 0.12}}, "structure": {"cell": {"a": 9.216}, "sites": [["Cs", "8c", 0.25, 0.25, 0.25], ["Ag", "4a", 0, 0, 0], ["Pb", "4b", 0.5, 0.5, 0.5], ["F", "24e", 0.2495, 0, 0]], "relaxed_in": "r²SCAN", "starting_structure": "a calculated one from the Open Quantum Materials Database"}, "ground_state": {"method": "r²SCAN", "program": "our DFT code", "energy_above_hull_meV_per_atom": 6, "magnetic_order": "none"}, "notes_on_the_results": {"notes": ["Within 1.5 eV of the Fermi level the density of states, per eV and atom and averaged over about 0.1 eV, is highest (0.63) at −0.80 eV. It stays above half of that from −0.97 to −0.58 eV. Within 1.5 eV of the Fermi level it is lowest (0.000) at the upper end of that range.", "The remaining notes are on the crystal's structure and ground state.", "The crystal's relaxation began in space group P2_1/c with 20 atoms in the primitive cell, and ended within 0.03 Å of the higher symmetry of space group Fm-3m.", "In our runs, under 1% of the halogen-rich crystals that began from a measured structure were metals without moments. So the real crystal may distort, split its valences or take moments, and have a gap, though HSE06 seldom opened one in such a metal's own structure."]}, "run_times": {"this_property": ["Our DFT code, r²SCAN single point with density of states (10 atoms, 8×8×8 k-mesh, 14×14×14 k-mesh for the density of states): 8 s on 16 vCPUs (AMD EPYC)."]}}